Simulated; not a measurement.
{"formula": "Cs2SiF6", "space_group": "Fm-3m", "property": "Seebeck coefficient against doping and temperature", "of": {"carriers": "electrons"}, "method": {"name": "Boltzmann equation at a constant relaxation time, on r²SCAN's bands with spin–orbit coupling", "program": "Our DFT code and BoltzTraP2 26.3.1", "known_error": "In our only tests with gaps over 1 eV in r²SCAN, on three oxides and TiCoSb, whose gaps reach 2.2 eV, it fell short of all 14 measured coefficients, typically by a third."}, "notes": ["BoltzTraP2 interpolated the bands from 36 k-points that symmetry leaves distinct, and misses further points near the edges by about 1 meV.", "Each mass is that of one parabolic band with as many electrons and the same conductivity or Seebeck coefficient.", "While one sign of carrier conducts, the coefficient depends on how the relaxation time changes with energy, and not on its length. The second set of values has scattering in proportion to the density of states, which in doped crystals missed measurements by more, nearly always falling short, and sometimes had the wrong sign.", "The highest power factor is sought among the dopings of 10¹⁷ to 10²¹ per cm³ that give the coefficient the carriers' own sign, and leave the Fermi level within 0.5 eV of the gap.", "Doping only moves the Fermi level in the static crystal's bands, which is crude at 10²¹ per cm³. Phonon drag and polarons are left out, and whether the crystal can be so doped or so heated isn't calculated.", "The remaining notes are on the crystal's structure and ground state.", "The gap of a halide in r²SCAN is typically 25 to 35% too narrow, by our tests."], "caution": "Some of these results are doubtful; see the notes after them.", "structure": {"cell": {"a": 8.885}, "sites": [["Cs", "8c", 0.25, 0.25, 0.25], ["Si", "4a", 0, 0, 0], ["F", "24e", 0.1913, 0, 0]], "relaxed_in": "r²SCAN", "starting_structure": "a measured one from the Crystallography Open Database"}, "values": {"net_doping_per_cm3": [1e+18, 1e+19, 1e+20, 1e+21], "seebeck_coefficient_microvolt_per_K": {"300 K": [-410, -219, -72, null], "600 K": [-500, -305, -129, null], "900 K": [-554, -357, -172, null]}, "seebeck_coefficient_with_scattering_by_density_of_states_microvolt_per_K": {"300 K": [-361, -175, -47, null], "600 K": [-451, -257, -91, null], "900 K": [-503, -307, -127, null]}, "conductivity_over_relaxation_time_1e18_per_ohm_m_s": {"300 K": [0.053, 0.53, 5.1, null], "600 K": [0.051, 0.51, 5.0, null], "900 K": [0.05, 0.5, 4.8, null]}, "fermi_level_above_the_conduction_band_bottom_eV": {"300 K": [-0.06, 0.01, 0.14, null], "600 K": [-0.17, -0.05, 0.13, null], "900 K": [-0.31, -0.12, 0.1, null]}, "conductivity_mass_in_electron_masses": {"300 K": [0.53, 0.54, 0.56, null], "600 K": [0.55, 0.55, 0.57, null], "900 K": [0.57, 0.57, 0.58, null]}, "seebeck_mass_in_electron_masses": {"300 K": [0.52, 0.52, 0.53, null], "600 K": [0.53, 0.53, 0.53, null], "900 K": [0.53, 0.53, 0.54, null]}, "highest_power_factor_over_relaxation_time_1e10_W_per_m_K2_s": {"300 K": 3.0, "600 K": 8.3, "900 K": 15}, "doping_at_that_power_factor_per_cm3": {"300 K": 3e+19, "600 K": 9e+19, "900 K": 2e+20}, "seebeck_coefficient_at_that_power_factor_microvolt_per_K": {"300 K": -130, "600 K": -136, "900 K": -137}, "gap_of_these_bands_eV": 8.08}, "ground_state": {"method": "r²SCAN", "program": "our DFT code", "energy_above_hull_meV_per_atom": 0, "magnetic_order": "none"}, "notes_on_the_results": {"notes": ["The bands have a gap of 8.08 eV, against a gap of 8.09 eV without spin–orbit coupling.", "Within 0.3 eV of their bottom, the conduction bands have minima at Γ (one valley).", "A null Seebeck coefficient at one doping is where the Fermi level would lie over 0.5 eV beyond the gap, which wasn't calculated.", "The remaining notes are on the crystal's structure and ground state.", "Only estimates put some other structures of this formula higher, so one may still be lower. They rest partly on a stored DFT result in VASP's r²SCAN, shifted by a fit to the scale of our DFT code's r²SCAN, and partly on a structure that a learned potential relaxed, and DFT didn't."]}, "run_times": {"this_property": ["Our DFT code, r²SCAN+SOC single point with band energies, 2 runs (9 atoms, 4×4×4 k-mesh): 10 s (bands at 16 k-points) and 10 s (bands at 10 k-points) on 4 vCPUs (AMD EPYC).", "Our DFT code, r²SCAN+SOC single point with band energies (9 atoms, 4×4×4 k-mesh, bands at 34 k-points): 9 s on 16 vCPUs (AMD EPYC).", "BoltzTraP2, band interpolation and Boltzmann transport (9 atoms, 10 bands, 36 irreducible k-points): 6 s on 4 vCPUs (AMD EPYC).", "BoltzTraP2, band interpolation and search for valleys (9 atoms, 10 bands, 36 irreducible k-points): 2 s on 4 vCPUs (AMD EPYC).", "Together these used 4.3 vCPU-minutes."]}}